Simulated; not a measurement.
{"formula": "Pd2In", "space_group": "Pnma", "property": "lattice thermal conductivity", "of": {"temperature_K": 300}, "method": {"name": "the phonons' Boltzmann equation with three-phonon, four-phonon and isotope scattering but none by electrons, and wave-like tunnelling between branches, on forces from r²SCAN", "program": "The DFT code, phono3py 4.13 and FourPhonon 1.3, with our own scripts for the force constants", "known_error": "In our test on six metals, against the lattice's part in published calculations that have the electrons' scattering, three came within 15% and three were about 2 to 4 times too high, and four carbides and nitrides that we checked for their high values were 4 to 9 times too high."}, "notes": ["The conductivity is a mean over directions, for the perfect lattice as it is at 0 K, whether or not that survives to this temperature.", "The force constants were fitted to the forces in 118 randomly displaced supercells, without the long-range forces of Born charges, which need a gap.", "In r²SCAN the crystal has no gap, or one of under 0.1 eV. Heat that electrons carry, which is most of a good metal's, is left out, and so is their scattering of phonons. In our test, InAs, InSb and black phosphorus, whose calculated gaps are under 0.1 eV, came within 13% of their measured conductivities. Cu, TiC and θ-TaN came within 15% of the lattice's part in published calculations that have that scattering, but W was 4 times as high. Al was about 2 to 3.5 times as high as published even without it. TiN, HfN, TaC and NbC, which were checked for their high values, were 4 to 9 times as high as published lattice parts.", "The strongest bonds set the cubic forces' share, which says little of a loosely held atom.", "The carriers' medians are weighted by the heat that each mode carries, and that of the free path needn't be the product of the other two. These medians follow whichever modes still carry the heat, so more scattering can raise them.", "Branches are counted from the lowest at each wavevector.", "The phonons' mesh has 693 wavevectors, and a listed mode's share of the heat is that of all its equivalent wavevectors together. The modes nearest Γ also stand for the longer waves that the mesh misses, so their shares, and those of the lowest frequencies, depend on the mesh.", "Tunnelling between branches is in the conductivity, and is left out of the shares of the heat and of the medians.", "The grains' walls are taken to scatter every phonon. The values by axis within one grain have the bulk crystal's tunnelling.", "An element's sites are numbered in the order in which the structure lists them.", "The heat capacity and the diffusivity too are the vibrations' alone.", "The supercells' electrons are smeared by 0.2 eV, which weakens any anomaly that comes from the Fermi surface.", "Wavevectors q are in the reciprocal axes of the conventional cell."], "values": {"conductivity_W_per_m_K": 1.9, "conductivity_by_axis_W_per_m_K": {"a": 1.8, "b": 1.8, "c": 2.2}, "isotopically_pure_conductivity_W_per_m_K": 2.0, "conductivity_in_100_nm_grains_W_per_m_K": 1.7, "conductivity_by_axis_within_one_100_nm_grain_W_per_m_K": {"a": 1.6, "b": 1.6, "c": 2.0}, "frequency_below_which_heat_is_carried_in_100_nm_grains_cm-1": {"50%": 59, "90%": 136}, "percent_of_heat_by_the_lowest_three_branches_in_100_nm_grains": 49, "lattice_thermal_diffusivity_mm2_per_s": 0.8, "isochoric_heat_capacity_MJ_per_m3_K": 2.43, "heat_carriers": {"median_free_path_nm": 6.4, "median_speed_km_per_s": 1.7, "median_lifetime_ps": 3.2, "percent_of_heat_capacity_that_carries_half_the_heat": 2.4}, "frequency_below_which_heat_is_carried_cm-1": {"50%": 52, "90%": 131}, "percent_of_heat_by_frequency_cm-1": {"0 to 40": 35, "40 to 60": 22, "60 to 80": 12, "80 to 100": 8, "100 to 120": 8, "120 to 140": 8, "140 to 160": 5, "over 160": 2}, "percent_of_heat_by_branch": {"1": 18, "2": 16, "3": 21, "4": 5, "5": 5, "6": 2, "7 to 36": 33}, "modes_that_carry_the_most_heat": [{"branch": 3, "at": "q = (1/9, 0, 1/7)", "equivalent_wavevectors": 4, "frequency_cm-1": 34, "speed_km_per_s": 3.8, "lifetime_ps": 20, "percent_of_heat": 3.2}, {"branch": 3, "at": "q = (0, 1/11, 0)", "equivalent_wavevectors": 2, "frequency_cm-1": 28, "speed_km_per_s": 3.6, "lifetime_ps": 24, "percent_of_heat": 2.4}, {"branch": 3, "at": "q = (1/9, 1/11, 1/7)", "equivalent_wavevectors": 8, "frequency_cm-1": 46, "speed_km_per_s": 3.8, "lifetime_ps": 7.9, "percent_of_heat": 2.3}, {"branch": 3, "at": "q = (0, 0, 1/7)", "equivalent_wavevectors": 2, "frequency_cm-1": 26, "speed_km_per_s": 4.4, "lifetime_ps": 21, "percent_of_heat": 2.3}, {"branch": 3, "at": "q = (1/9, 0, 0)", "equivalent_wavevectors": 2, "frequency_cm-1": 28, "speed_km_per_s": 4.2, "lifetime_ps": 18, "percent_of_heat": 2.2}, {"branch": 3, "at": "q = (0, 1/11, 1/7)", "equivalent_wavevectors": 4, "frequency_cm-1": 40, "speed_km_per_s": 4.2, "lifetime_ps": 9.1, "percent_of_heat": 1.9}, {"branch": 3, "at": "q = (1/9, 1/11, 0)", "equivalent_wavevectors": 4, "frequency_cm-1": 40, "speed_km_per_s": 3.9, "lifetime_ps": 9.6, "percent_of_heat": 1.8}, {"branch": 2, "at": "q = (1/9, 1/11, 1/7)", "equivalent_wavevectors": 8, "frequency_cm-1": 26, "speed_km_per_s": 2.2, "lifetime_ps": 9.5, "percent_of_heat": 1.0}], "heat_capacity_weighted_anharmonic_linewidth_percent_of_frequency": 3.2, "cubic_forces_at_classical_thermal_displacements_percent_of_harmonic": 22, "four_phonon_percent_of_heat_carrying_phonons_scattering": 10, "tunnelling_percent_of_conductivity": 15}, "structure": {"cell": {"a": 5.654, "b": 4.234, "c": 8.278}, "sites": [["Pd", "4c", 0.0677, 0.25, 0.2301], ["Pd", "4c", 0.1578, 0.25, 0.572], ["In", "4c", 0.1772, 0.25, 0.9]], "relaxed_in": "r²SCAN", "starting_structure": "a calculated one from the Materials Project"}, "ground_state": {"method": "r²SCAN", "program": "dft", "energy_above_hull_meV_per_atom": 0, "magnetic_order": "none"}, "notes_on_the_results": {"notes": ["The conductivity would be 10% higher without four-phonon scattering, and 1% lower in the relaxation-time approximation.", "Our own correction for the longest sound waves, which phono3py's mesh samples poorly, gives 8% of the conductivity.", "Tunnelling isn't calculated again for the mean values without four-phonon scattering, with one isotope of each element and in grains, but is held at 0.29 W/(m K).", "By the fitted force constants, the lowest optical mode at Γ is 52 cm⁻¹, moving the atoms mostly along a, with 81% of its kinetic energy on Pd (59% on Pd1 and 21% on Pd2) and 19% on In; and the lowest mode of the waves that double the cell, at q = (0, 0, 1/2), is 27 cm⁻¹, moving the atoms mostly along a, with 66% of its kinetic energy on Pd (34% on Pd2 and 32% on Pd1) and 34% on In. Under 40 cm⁻¹ the fit can be off by tens of cm⁻¹, and can hide a weak instability.", "A separate calculation of its harmonic spectrum, by frozen waves, found no imaginary mode at its own wavevectors."]}, "run_times": {"this_property": ["Drawing of randomly displaced supercells: 2 s on 4 vCPUs (AMD EPYC).", "r²SCAN single point, 122 runs: from 22 s (48 atoms, 18 k-points) to 2.3 min (60 atoms, 30 k-points) on 16 vCPUs, summing to 94 min.", "phono3py and FourPhonon, phonon Boltzmann transport with three-phonon scattering and randomly sampled four-phonon processes, after a fit of force constants to given forces (12 atoms, 693 three-phonon q-points): 4.3 min on 16 vCPUs (AMD EPYC).", "Together these used 26 vCPU-hours."]}}